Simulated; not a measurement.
{"formula": "CrSnO4", "space_group": "Cmmm", "property": "surface energy and work function", "of": {"face": "(1 0 0)", "termination": "O, with CrSnO2 at 1.34 Å beneath it as cut"}, "method": {"name": "r²SCAN on a slab", "program": "dft", "known_error": "In our r²SCAN tests on four faces of Fe and Ni, work functions were 0.25 to 1.0 eV too low, and Fe's mean surface energy matched measurement; other magnets' are untested."}, "notes": ["The slab was started in the crystal's magnetic order, and no other was tried at the face.", "The surface stress is rough: in our test on one face of a metal, it went from 0.8 to 1.9 N/m with the mesh and the thickness.", "The moments are sizes, for each element's outermost atoms, however deep those lie. Each is within a sphere whose radius is about 0.4 of its atom's shortest bond, so a change in that bond at the face changes the value by that alone.", "The cut breaks 10.0 Cr–O (1.91 Å) bonds per nm², for the two new faces together.", "The slab's atoms weren't shaken in DFT, so any distortion that orders the orbitals at the face may have been missed. In our tests with a U on six faces whose ions have a choice of orbitals, shaking lowered two surface energies, by 12 and 23%.", "The slab is bare and stoichiometric. A learned potential (PET-OMat) chose its cut and starting positions, from which r²SCAN relaxed it. A reconstruction may have been missed, and no other thickness was tried.", "The values leave out spin–orbit coupling.", "The remaining notes are on the crystal's structure and ground state.", "Without a U, r²SCAN can turn an insulating oxide or halide with moments into a metal.", "r²SCAN can give a metal moments that are too large, or that the real one lacks, and can choose the wrong order."], "caution": "Some of these results are doubtful; see the notes after them.", "structure": {"cell": {"a": 6.502, "b": 6.549, "c": 3.053}, "sites": [["Cr", "2a", 0, 0, 0], ["Sn", "2c", 0.5, 0, 0.5], ["O", "4g", 0.2944, 0, 0], ["O", "4j", 0, 0.1817, 0.5]], "relaxed_in": "r²SCAN", "starting_structure": "a calculated one, made by putting other elements into a structure from the Materials Project or the Crystallography Open Database and relaxing it with the learned potential PET-OMat", "slab": {"atoms": 24, "thickness_A": 13.0, "surface_cell": {"a": 3.05, "b": 6.55, "gamma": 90.0}}}, "values": {"surface_energy_J_per_m2": 1.25, "work_function_eV": 7.58, "tensile_surface_stress_averaged_over_directions_N_per_m": 1.0, "outer_atoms_move_out_from_slab_middle_A": {"O": 0.08}, "moment_within_spheres_of_topmost_atoms_μB": {"Cr": 1.88}, "their_moment_within_spheres_in_the_crystal_μB": {"Cr": 1.85}}, "ground_state": {"method": "r²SCAN", "program": "dft", "energy_above_hull_meV_per_atom": 89, "magnetic_order": "ferromagnetic"}, "notes_on_the_results": {"notes": ["In r²SCAN+U (U = 1 eV on Cr) the crystal has a gap of 0.33 eV. Here it's relaxed and cut without the U, which our slabs keep only for closed shells, or for magnets with a clear gap. The slab's d or f electrons may still have settled in other orbitals than the crystal's, which isn't checked directly.", "The remaining notes are on the crystal's structure and ground state.", "Another structure of this formula, one from Alexandria in space group P2_1/c, lies 16 meV per atom below the crystal."]}, "run_times": {"this_property": ["The learned potential PET-OMat, first guess at the structure, which DFT may not use (6 atoms): 8 s on 4 vCPUs (Intel Xeon).", "The learned potential PET-OMat, screening and relaxations of candidate slabs, 3 runs (at most 96 atoms): from 39 s (1 face) to 5.7 min (13 faces) on 16 vCPUs (AMD EPYC), summing to 7.0 min.", "r²SCAN relaxation in a fixed cell, 3 runs (spin-polarised, cell with vacuum): from 33 s (18 atoms, 96 k-points, 6 steps) to 46 s (24 atoms, 72 k-points, 6 steps) on 16 vCPUs (AMD EPYC), summing to 2.0 min.", "r²SCAN single point, 6 runs (spin-polarised): from 19 s (6 atoms, 3,240 k-points) to 60 s (18 atoms, 216 k-points, cell with vacuum) on 16 vCPUs (AMD EPYC), summing to 3.3 min.", "Together these used 3.3 vCPU-hours.", "These runs were for 3 cuts of its faces together."]}}